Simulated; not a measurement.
{"fragment": "SiBr(CH3)3", "formula": "SiC3H9Br", "face": "Mo(110)", "about": "Part of a network of reactions for the thermal atomic layer deposition of Mo on itself. The slab was cut from the crystal at rev-vdW-DF2's lattice (a = 3.149 Å), and is 6.7 Å thick, with its lowest 50% of atoms held. In rev-vdW-DF2's tests of this slab with Cl, CO and an adatom, a finer k-mesh than the energies' moved an energy of adsorption by up to 0.03 eV (1.5%), a wider cell (where the site was the same) by 0.02 eV (0.8%), and more held layers by 0.02 eV (0.9%), where the percentages are of those energies' mean size. ", "method": "Plane-wave PAW DFT. rev-vdW-DF2 made the structures and vibrations, from starts that learned potentials proposed, and r²SCAN+rVV10, optB88-vdW and RPBE are single points on those structures. optB88-vdW is close kin to rev-vdW-DF2, so their agreement shows little, and RPBE has no dispersion, so it binds large fragments too weakly. A star marks what is adsorbed. Each fragment is alone in its cell on a clean face, where a film that grows is crowded and rough. Energies are electronic, with no zero-point energy unless they say so. The slab is Mo64, with its lowest 32 atoms held, in a cell of 1.12 nm² by 27.5 Å, with a dipole correction. Its k-mesh is 2×2 shifted for structures and 3×3 for energies, which are extrapolated from a Gaussian smearing of 0.2 eV. Each energy had a search for lower electronic states. rev-vdW-DF2's also tested for a magnet, and the other methods have spin only where it found one. Free molecules and solids were relaxed in rev-vdW-DF2 too, in cells and meshes of their own, and each method has one cutoff for them and the slab. Atoms count as bonded within 1.22 times the sum of their covalent radii plus 0.1 Å, and hollows of different stacking aren't told apart. Wavenumbers are with the slab held still, so by the reduced mass the stretch of a bond to one of its atoms is too low, by up to about half where that atom is much the lighter.", "search": "The learned potential PET-MAD relaxed 112 starts, which were made by bringing the free molecule down onto the face, so a form that lies behind a barrier isn't among them. It then tried 96 changes to the lowest. Another learned potential relaxed 144 more starts. DFT relaxed 5 of the proposed structures.", "known_errors": ["Against 9 binding energies of H, O and small molecules on Ru, Rh and Ir, derived from measurements, the mean absolute error was 0.33 eV (29% of the mean size) in rev-vdW-DF2, 0.49 (43%) in r²SCAN+rVV10, 0.33 (29%) in optB88-vdW and 0.29 (25%) in RPBE. In rev-vdW-DF2, all of them were too strong. RPBE's error is mostly that of NH₃ and two alkanes, which it binds too weakly or not at all. In rev-vdW-DF2, 7 differences between them of over 0.2 eV (0.61 on average) were 25% off, and 100% had the right sign. So rev-vdW-DF2 missed our pass mark (0.2 eV and 25%, with differences under 50% off and 85% right in sign). Trends between faces are barely tested. No measured case had a halogen, a precursor or a large ligand, or was on Mo or a compound.", "A random 75 early fragments were searched again, about three times as hard and from another seed. In rev-vdW-DF2 that found a state over 0.1 eV lower (3% of a mean formation energy) in 6 of them, by at most 0.8 eV. The larger ones among them had had about 50 to 65 starts on PET-MAD, where later ones have 112."], "adsorption_energy_eV": {"reaction": "SiBr(CH3)3(g) → SiBr(CH3)3*", "rev-vdW-DF2": -0.83, "r²SCAN+rVV10": -0.94, "optB88-vdW": -0.88, "RPBE": 0.15, "range": "1.09 eV, 156% of their mean size (0.11 eV without RPBE)", "signs": "differ, but only by RPBE's"}, "formation_energy_eV": {"reaction": "3 CH4(g) + SiH4(g) + HBr(g) → SiBr(CH3)3* + 4 H2(g)", "rev-vdW-DF2": -1.14, "r²SCAN+rVV10": -1.26, "optB88-vdW": -1.23, "RPBE": 0.26, "range": "1.52 eV, 156% of their mean size (0.12 eV without RPBE)", "signs": "differ, but only by RPBE's"}, "desorption": {"about": "Whole, by detailed balance with an ideal gas, assuming that every collision sticks with no barrier, on 15 sites a nm². It may react sooner. The adsorbate's atoms vibrate harmonically on a rigid slab, with imaginary modes and those under 50 cm⁻¹ raised to that, which understates the entropy of what is loosely bound.", "°C": [200, 300, 400], "rev-vdW-DF2_zero_point_change_on_adsorbing_eV": -0.01, "free_energy_of_adsorption_at_10_Pa_eV": {"rev-vdW-DF2": [0.37, 0.61, 0.85], "r²SCAN+rVV10": [0.26, 0.5, 0.74], "optB88-vdW": [0.32, 0.56, 0.79]}, "log10_rate_constant_per_s": {"rev-vdW-DF2": [7.8, 9.2, 10.1], "r²SCAN+rVV10": [6.6, 8.2, 9.2], "optB88-vdW": [7.2, 8.7, 9.7], "range": [1.2, 1.0, 0.9]}, "unbound_at_this_structure_or_too_weakly_bound_for_a_rate_in": ["RPBE"]}, "in_rev-vdW-DF2": {"bonded": "Br to 2 Mo", "bonds_to_the_slab_Å": {"Br14–Mo(s)": [2.79, 2.81]}, "own_bonds_Å": {"C1–Si5": 1.86, "Si5–C6": 1.86, "Si5–C10": 1.87, "Si5–Br14": 2.4}, "bader_charge_e": -0.05, "bader_charges_e": {"C1": -0.77, "Si5": 2.65, "C6": -0.77, "C10": -0.73, "Br14": -0.65}, "work_function_eV": {"clean": 4.84, "with_it": 3.51}, "d_band_centre_of_the_bonded_atoms_when_clean_eV": -0.21, "largest_move_of_a_slab_atom_Å": 0.08, "wavenumbers_cm-1": "26 31 38 64 65 86 140 147 152 154 167 177 210 212 286 601 673 678 680 744 745 817 845 851 1234 1241 1248 1377 1380 1387 1390 1405 1411 2890 2900 2940 2968 2972 3012 3014 3018 3033", "poses_and_their_eV_above_it_on_the_structures_mesh": [["Br to 2 Mo", 0.0], ["Br to 1 Mo", 0.06]], "structure_Å": "C1 0.00 0.00 3.82; H2 0.17 -0.71 4.65; H3 0.83 0.72 3.80; H4 0.02 -0.58 2.88; Si5 -1.64 0.84 4.06; C6 -3.12 -0.25 3.78; H7 -3.08 -0.75 2.79; H8 -4.06 0.31 3.83; H9 -3.15 -1.04 4.55; C10 -1.75 1.82 5.65; H11 -2.69 2.38 5.71; H12 -1.70 1.13 6.51; H13 -0.91 2.52 5.74; Br14 -1.78 2.61 2.45; Mo(s) -0.40 2.27 0.05; Mo(s) -3.21 2.35 0.05"}, "run_times": ["a search for a fragment's poses with the learned potential PET-MAD (78 atoms): 504 s on 16 vCPUs (Intel Xeon).", "relaxations with a learned potential, and not DFT (78 atoms): 28 s on one shared H100.", "rev-vdW-DF2 relaxation of a slab, 6 runs (64 to 78 atoms): 29 to 930 s each on 16 vCPUs (AMD EPYC, Intel Xeon).", "rev-vdW-DF2 single point on a slab, with a search for lower electronic states, 4 runs (64 to 78 atoms): 26 to 353 s each on 16 vCPUs (AMD EPYC).", "r²SCAN+rVV10 single point on a slab, with a search for lower electronic states, 2 runs (64 to 78 atoms): 130 to 384 s each on 16 vCPUs (AMD EPYC, Intel Xeon).", "optB88-vdW single point on a slab, with a search for lower electronic states, 2 runs (64 to 78 atoms): 62 to 136 s each on 16 vCPUs (AMD EPYC, Intel Xeon).", "RPBE single point on a slab, with a search for lower electronic states, 2 runs (64 to 78 atoms): 35 to 148 s each on 16 vCPUs (AMD EPYC, Intel Xeon).", "rev-vdW-DF2 force constants of an adsorbate by finite differences in the DFT code, 3 runs (78 atoms): 1,149 to 1,861 s each on 16 vCPUs (AMD EPYC, Intel Xeon)."]}